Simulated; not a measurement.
{"formula": "CuMn2O4", "space_group": "I4_1/amd", "property": "plasma frequency and Fermi velocity", "method": {"name": "r²SCAN+U (U = 1.7 eV on Mn)", "program": "The DFT code and BoltzTraP2 26.3.1", "known_error": "In our tests on 28 metals, its plasma frequencies missed the measured ones by 13% in the median and were mostly too high, most of all in the magnets Fe and FeSn, at 1.7 and 2.6 times the measured."}, "notes": ["BoltzTraP2 interpolated the bands from 153 irreducible k-points. The sums over the Fermi surface are at 300 K, without spin–orbit coupling. The plasma frequency is Drude's, unscreened. All electrons are taken to have one mean free path λ, which isn't calculated. Correlations that make electrons heavier are left out.", "These figures depend on the U, and this method can leave a real Mott insulator metallic.", "These are the figures of the magnetic order that is given, and can change much with that order.", "The remaining notes are on the crystal's structure and ground state.", "r²SCAN binds monovalent Cu in oxides too weakly against divalent Cu and the metal, by about 0.1 eV for each Cu atom in our test against measurement. So it makes Cu₂O unstable against CuO and Cu, though the real one is stable.", "r²SCAN+U can choose the wrong magnetic order, or give one to a crystal that really has none.", "With a U, an order of the d orbitals can distort a crystal far more than it really does."], "caution": "The crystal's structure or ground state is in some doubt; see the notes after the results.", "structure": {"origin_choice": 2, "cell": {"a": 5.797, "c": 8.796}, "sites": [["Cu", "4a", 0, 0.75, 0.125], ["Mn", "8d", 0, 0, 0.5], ["O", "16h", 0, 0.0261, 0.2574]], "relaxed_in": "r²SCAN+U (U = 1.7 eV on Mn)", "starting_structure": "a calculated one from the Materials Project"}, "values": {"plasma_frequency_eV": 1.58, "rms_fermi_velocity_1e5_m_per_s": 1.87, "resistivity_times_mean_free_path_1e-16_ohm_m2": 38.4, "lowest_plasma_frequency_eV": 1.2, "highest_plasma_frequency_eV": 2.14, "resistivity_times_mean_free_path_along_best_axis_1e-16_ohm_m2": 21.7, "resistivity_times_mean_free_path_along_worst_axis_1e-16_ohm_m2": 62.2, "spin_polarisation_of_current_percent": 100}, "ground_state": {"method": "r²SCAN+U", "program": "dft", "energy_above_hull_meV_per_atom": 33, "magnetic_order": "ferrimagnetic", "kind_of_order_is_decided_in_this_method": false}, "notes_on_the_results": {"notes": ["The plasma frequency is 1.20 eV in the ab plane and 2.14 along c, with a root mean square of 1.58.", "The resistivity times λ is 62.2 × 10⁻¹⁶ Ω m² in the ab plane and 21.7 along c, with a harmonic mean of 38.4.", "The mean plasma frequency is 1.58 eV for the majority spin and 0.00 eV for the minority spin, which add in squares. In these sums the two spins have 0.29 and 0.00 states per eV and atom. With one relaxation time, the current's spin polarisation is 100%, in favour of the majority spin.", "The remaining notes are on the crystal's structure and ground state.", "The crystal's relaxation began in space group Fd-3m with 14 atoms in the primitive cell, and didn't keep that symmetry.", "The crystal comes out as a metal with its U, which suits insulators: a U favours moments, and an order of charges or orbitals that would open a gap can be missed."]}, "run_times": {"this_property": ["r²SCAN+U single point with band energies, 3 runs (14 atoms, 600 k-points, spin-polarised): from 10 s (bands at 59 k-points) to 30 s (bands at 320 k-points) on 16 vCPUs (AMD EPYC), summing to 58 s.", "BoltzTraP2, band interpolation and Boltzmann transport, 2 runs (14 atoms, 7 bands): 4 s (59 irreducible k-points) and 5 s (153 irreducible k-points) on 4 vCPUs (AMD EPYC).", "Together these used 16 vCPU-minutes."]}}